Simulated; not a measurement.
{"formula": "KH2PO4", "space_group": "Fdd2", "property": "phonon spectrum", "method": {"name": "harmonic phonons by finite displacements in r²SCAN", "program": "The DFT code for the forces and phonopy 4.13 for the dynamical matrices, with our own scripts for the force constants, their interpolation and the sums", "known_error": "In our tests of r²SCAN on insulators without moments, the highest optical frequency at Γ, without any longitudinal shift, was typically 1.3% from the measured one (91 crystals) and the entropy at 298 K 1.2% (62), with nine in ten within about 6 and 4%, but one soft polar mode was 30% too low. Those tests had phonopy's usual interpolation, and not this one, which hasn't been tested against measurement. It's least sure for the softest sound waves, which it can make too stiff or too soft, and so for the displacements, above all in layers, chains or molecules."}, "notes": ["The force constants are from frozen waves at 5 distinct wavevectors, on a superlattice that is at least 12 Å across.", "The LO–TO splitting is from Born charges and ε∞ found by perturbation theory with r²SCAN.", "The optical frequencies at Γ are without the shift of the longitudinal modes.", "The sums over the modes are given whether or not the crystal survives to each temperature, and leave out anharmonicity and thermal expansion.", "An instability between the calculated wavevectors could be missed, as could a weak one to a uniform strain.", "The Debye temperature is that of a Debye spectrum with the same mean frequency, and can lie far from the usual one, which rests on the sound waves.", "Wavevectors q are in the reciprocal axes of the conventional cell.", "The remaining notes are on the crystal's structure and ground state.", "The gap in r²SCAN is typically 20 to 30% too narrow, by our tests."], "values": {"has_imaginary_modes": false, "highest_frequency_cm-1": 2638, "optical_frequencies_at_gamma_cm-1": [94, 102, 109, 115, 118, 125, 126, 156, 160, 176, 201, 210, 216, 251, 265, 354, 358, 388, 470, 475, 502, 514, 521, 554, 568, 860, 895, 924, 945, 987, 1022, 1058, 1065, 1065, 1084, 1119, 1129, 1310, 1313, 1333, 1338, 2457, 2457, 2461, 2609], "highest_longitudinal_frequency_at_gamma_cm-1": 2638, "frequencies_at_zone_boundary_cm-1": {"q = (0, 0, 1)": [50, 50, 76, 76, 101, 101, 115, 115, 144, 144, 158, 158, 160, 160, 248, 248, 255, 255, 357, 357, 446, 446, 497, 497, 526, 526, 556, 556, 880, 880, 939, 939, 1016, 1016, 1043, 1043, 1092, 1092, 1144, 1144, 1318, 1318, 1329, 1329, 2447, 2447, 2602, 2602], "q = (1/2, 1/2, 1/2)": [56, 78, 86, 100, 109, 111, 119, 123, 131, 134, 144, 152, 167, 177, 204, 242, 259, 271, 350, 353, 417, 458, 487, 509, 518, 539, 545, 569, 869, 890, 932, 948, 1007, 1023, 1044, 1055, 1072, 1093, 1140, 1154, 1315, 1316, 1332, 1339, 2454, 2468, 2546, 2609], "q = (0, 1, 0)": [67, 67, 91, 91, 110, 110, 117, 117, 136, 136, 150, 150, 169, 169, 217, 217, 269, 269, 352, 352, 437, 437, 506, 506, 530, 530, 567, 567, 877, 877, 950, 950, 1013, 1013, 1065, 1065, 1071, 1071, 1138, 1138, 1320, 1320, 1329, 1329, 2453, 2453, 2616, 2616], "q = (1, 0, 0)": [69, 69, 92, 92, 111, 111, 114, 114, 134, 134, 153, 153, 184, 184, 200, 200, 270, 270, 358, 358, 433, 433, 489, 489, 524, 524, 561, 561, 878, 878, 938, 938, 1013, 1013, 1042, 1042, 1076, 1076, 1166, 1166, 1312, 1312, 1346, 1346, 2458, 2458, 2606, 2606]}, "dispersion_cm-1": {"(ζ, 0, 0)": {"ζ = 0": [0, 0, 0, 95, 102, 109, 115, 119, 126, 142, 156, 160, 176, 207, 210, 251, 259, 265, 354, 358, 388, 470, 475, 502, 517, 521, 554, 570, 860, 895, 924, 945, 987, 1022, 1058, 1065, 1069, 1084, 1129, 1192, 1310, 1313, 1338, 1361, 2457, 2461, 2609, 2625], "ζ = 1/2*": [37, 61, 63, 96, 100, 115, 115, 116, 123, 134, 157, 160, 171, 200, 201, 232, 262, 270, 356, 358, 404, 458, 483, 497, 521, 522, 556, 567, 866, 890, 929, 943, 997, 1026, 1040, 1059, 1063, 1093, 1139, 1184, 1311, 1313, 1340, 1356, 2455, 2461, 2609, 2616], "ζ = 1": [69, 69, 92, 92, 111, 111, 114, 114, 134, 134, 153, 153, 184, 184, 200, 200, 270, 270, 358, 358, 433, 433, 489, 489, 524, 524, 561, 561, 878, 878, 938, 938, 1013, 1013, 1042, 1042, 1076, 1076, 1166, 1166, 1312, 1312, 1346, 1346, 2458, 2458, 2606, 2606]}, "(0, ζ, 0)": {"ζ = 0": [0, 0, 0, 94, 104, 109, 116, 118, 125, 143, 156, 160, 178, 201, 210, 216, 251, 301, 354, 358, 388, 470, 497, 502, 514, 554, 568, 571, 860, 895, 945, 959, 987, 1022, 1058, 1065, 1082, 1084, 1119, 1132, 1310, 1313, 1333, 1347, 2457, 2461, 2609, 2638], "ζ = 1/2*": [38, 63, 63, 93, 105, 111, 115, 117, 125, 137, 156, 159, 174, 175, 204, 247, 251, 278, 353, 356, 407, 461, 499, 510, 513, 547, 566, 569, 865, 889, 947, 955, 996, 1022, 1060, 1065, 1076, 1079, 1128, 1136, 1313, 1316, 1331, 1341, 2454, 2456, 2611, 2629], "ζ = 1": [67, 67, 91, 91, 110, 110, 117, 117, 136, 136, 150, 150, 169, 169, 217, 217, 269, 269, 352, 352, 437, 437, 506, 506, 530, 530, 567, 567, 877, 877, 950, 950, 1013, 1013, 1065, 1065, 1071, 1071, 1138, 1138, 1320, 1320, 1329, 1329, 2453, 2453, 2616, 2616]}, "(0, 0, ζ)": {"ζ = 0": [0, 0, 0, 94, 102, 109, 115, 118, 125, 126, 156, 176, 182, 201, 210, 216, 265, 276, 358, 367, 388, 470, 475, 514, 515, 521, 554, 568, 860, 900, 924, 945, 1002, 1022, 1065, 1065, 1084, 1119, 1122, 1129, 1313, 1321, 1333, 1338, 2457, 2457, 2474, 2609], "ζ = 1/2*": [51, 51, 84, 84, 99, 114, 114, 123, 137, 137, 146, 158, 171, 183, 227, 229, 261, 269, 352, 355, 409, 468, 482, 510, 514, 532, 549, 565, 865, 896, 927, 947, 1005, 1025, 1054, 1054, 1083, 1110, 1126, 1142, 1314, 1320, 1331, 1333, 2449, 2453, 2513, 2619], "ζ = 1": [50, 50, 76, 76, 101, 101, 115, 115, 144, 144, 158, 158, 160, 160, 248, 248, 255, 255, 357, 357, 446, 446, 497, 497, 526, 526, 556, 556, 880, 880, 939, 939, 1016, 1016, 1043, 1043, 1092, 1092, 1144, 1144, 1318, 1318, 1329, 1329, 2447, 2447, 2602, 2602]}}, "density_of_states": {"bin_width_cm-1": 200, "percent_of_modes": [29, 13, 17, 0, 9, 16, 8, 0, 0, 0, 0, 0, 6, 2]}, "mean_frequency_cm-1": 730, "mean_frequency_by_element_cm-1": {"K": 122, "H": 1550, "P": 623, "O": 498}, "debye_temperature_of_the_mean_frequency_K": 1400, "widest_gap_cm-1": 1085, "branch_groups": [{"branches": 18, "range_cm-1": [0, 301], "kinetic_energy_percent": {"O": 54, "K": 33, "P": 11}}, {"branches": 2, "range_cm-1": [350, 367], "kinetic_energy_percent": {"O": 97}}, {"branches": 8, "range_cm-1": [388, 571], "kinetic_energy_percent": {"O": 80, "P": 16}}, {"branches": 2, "range_cm-1": [860, 900], "kinetic_energy_percent": {"O": 89}}, {"branches": 2, "range_cm-1": [924, 959], "kinetic_energy_percent": {"O": 57, "P": 37}}, {"branches": 2, "range_cm-1": [987, 1027], "kinetic_energy_percent": {"H": 55, "O": 27, "P": 18}}, {"branches": 6, "range_cm-1": [1035, 1192], "kinetic_energy_percent": {"H": 46, "O": 33, "P": 21}}, {"branches": 2, "range_cm-1": [1310, 1321], "kinetic_energy_percent": {"H": 95}}, {"branches": 2, "range_cm-1": [1328, 1361], "kinetic_energy_percent": {"H": 88}}, {"branches": 4, "range_cm-1": [2446, 2638], "kinetic_energy_percent": {"H": 92}}], "zero_point_energy_meV_per_atom": 135.7, "vibrational_free_energy_meV_per_atom": {"50 K": 135, "100 K": 134, "200 K": 125, "298 K": 111, "600 K": 42, "1000 K": -94}, "vibrational_entropy_J_per_K_mol_atoms": {"50 K": 1.6, "100 K": 5.0, "200 K": 11.1, "298 K": 16.0, "600 K": 27.4, "1000 K": 37.8}, "isochoric_heat_capacity_J_per_K_mol_atoms": {"50 K": 3.2, "100 K": 6.8, "200 K": 10.8, "298 K": 13.6, "600 K": 18.9, "1000 K": 21.8}, "isochoric_specific_heat_at_298_K_J_per_g_K": 0.801, "mean_on_site_force_constant_N_per_m": {"K": 39, "H": 170, "P": 1047, "O": 388}, "rms_displacement_along_one_axis_at_298_K_Å": {"K": 0.138, "H": 0.16, "P": 0.109, "O": 0.131}, "rms_displacement_along_one_axis_at_0_K_Å": {"K": 0.063, "H": 0.122, "P": 0.048, "O": 0.066}, "rms_displacement_by_axis_at_298_K_Å": {"K": {"a": 0.145, "b": 0.144, "c": 0.123}, "H": {"a": 0.157, "b": 0.155, "c": 0.168}, "P": {"a": 0.107, "b": 0.11, "c": 0.11}, "O": {"a": 0.126, "b": 0.128, "c": 0.138}}}, "measured": ["Measured on KH2PO4 (I-42d): Debye temperature 237 K (from elastic constants).", "Measured on KP(HO2)2 (I-42d): heat capacity 116.6 J/(mol K) (298.15 K, National Bureau of Standards evaluation of calorimetric data).", "Measured on KH2PO4 (I-42d): heat capacity 119 J/(mol K) (298 K).", "Measured on KP(HO2)2 (I-42d): standard entropy 134.9 J/(mol K) (298.15 K, National Bureau of Standards evaluation of calorimetric data).", "Measured on KH2PO4 (I-42d): standard entropy 134.9 J/(mol K) (298 K)."], "structure": {"cell": {"a": 10.597, "b": 10.522, "c": 6.948}, "sites": [["K", "8a", 0, 0, 0], ["H", "16b", 0.0351, 0.184, 0.6171], ["P", "8a", 0, 0, 0.4805], ["O", "16b", 0.034, 0.3851, 0.1184], ["O", "16b", 0.1161, 0.0343, 0.3652]], "relaxed_in": "r²SCAN", "starting_structure": "a measured one from the Crystallography Open Database"}, "ground_state": {"method": "r²SCAN", "program": "dft", "energy_above_hull_meV_per_atom": 0, "magnetic_order": "none"}, "notes_on_the_results": {"notes": ["For the interpolation, each force constant, apart from the dipoles' part, which is summed by Ewald's method, is shared among its pair's periodic images, with weights that fall as the seventh power of their distance, and the shares are then adjusted to meet Born and Huang's conditions of rotational invariance and zero stress. That leaves the modes at the superlattice's own wavevectors as they were calculated.", "The zone's boundary is listed only where a wave doubles the cell. The softest mode there has 54% of its kinetic energy on O, 24% on K and 22% on P.", "The dispersion's lines are in the reciprocal axes of the conventional cell, and run from Γ up to the wave that doubles the primitive cell. A point with * is interpolated, which is least sure for the lowest branches, and can make a real mode imaginary, or an imaginary one real. At ζ = 0 the longitudinal modes have their shift for that direction."]}, "run_times": {"this_property": ["r²SCAN single point, 27 runs (16 atoms, 4×4×4 k-mesh): 14 to 16 s each on 4 vCPUs (AMD EPYC), summing to 6.5 min.", "r²SCAN single point, 85 runs (32 atoms, 32 k-points): 8 to 14 s each on 16 vCPUs (AMD EPYC), summing to 14 min.", "r²SCAN DFPT permittivity and Born charges with their ground state (16 atoms, 45 k-points, further k-points of its own for the field's response): 9 s on 16 vCPUs (AMD EPYC).", "phonopy, phonon spectrum and thermal properties from given force constants (16 atoms): 5 s on 4 vCPUs (AMD EPYC).", "phonopy, phonon spectrum and thermal properties from given force constants (16 atoms): 27 s on 1 vCPU (Intel Xeon).", "phonopy, phonon density of states from given force constants (16 atoms): 9 s on 1 vCPU (Intel Xeon).", "phonopy, phonon dispersion from given force constants (16 atoms): 1 s on 1 vCPU (Intel Xeon).", "Together these used 4.1 vCPU-hours."]}}